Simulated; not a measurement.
{"reaction": "TaPhF4 → TaF4 + Ph", "what": "Loss of Ph from tetrafluoro(phenyl)tantalum as a radical, in the gas", "ligands": {"Ph": "phenyl"}, "about": "Each species is calculated as one uncharged molecule in vacuum, in its lowest form found, whatever its form in a real solid, liquid or vapour. Molecules are chosen to fill series, and some have never been made.", "series": ["Loss of X from TaF4X as a radical, in the gas"], "method": {"program": "The DFT code, in Gaussian basis sets, with all electrons and scalar relativity (X2C).", "structures": "Shapes, conformers and spins were searched with the learned potential OrbMol-v2. The lowest few of each spin were then relaxed in PBE0-D3(BJ), which also gave the harmonic vibrations. That used x2c-TZVPPall on C and H, and the energies' basis on other atoms.", "energies": "Single points on those structures, each with a search for lower electronic states, in x2c-TZVPPall (quadruple zeta from K on) with added diffuse functions, and with no counterpoise correction. Open shells are unrestricted, and so is a singlet where that lowers it. Each species has the spin that is lowest in ωB97M-V, which is the main method. ωB97M(2) is a double hybrid. Its second-order term can fail badly for a partly filled d shell, above all in the first row.", "CCSD(T)": "On restricted Hartree–Fock orbitals, in x2c-TZVPPall, plus MP2's change on going to x2c-QZVPPall with added diffuse functions. Hf to Hg instead have cc-pwCVTZ-PP and cc-pwCVQZ-PP, with core potentials. The valence is correlated, with any shells just under it, and the rest is frozen. It isn't extrapolated to a complete basis.", "thermal_terms": "An ideal gas at 1 bar, of rigid rotors with PBE0-D3(BJ)'s unscaled harmonic vibrations. The entropy of modes under about 100 cm⁻¹ is damped by Grimme's formula. Only one conformer counts, so entropies and free energies of floppy molecules are rough. All the methods share these terms, and the spin–orbit shift.", "charges_and_bond_orders": "Intrinsic charges and spin populations come from the DFT code's own form of intrinsic atomic orbitals, and bond orders are Wiberg–Mayer indices in similar orbitals.", "spin_orbit_coupling": "Its shift is that of self-consistent two-component PBE0, in a triple-zeta basis with spin–orbit core potentials on heavy atoms. A light degenerate radical has its first-order lowering instead, and a free F, Cl or Br atom has its hydride's shift plus that lowering (an atom's from the DFT code's built-in PBE atom)."}, "check_against_measurements": "This reaction counts as unchecked, as the check had too few cases like it. On 30 measured transition metals' bond enthalpies (nearly all to F, Cl or methyl, and none of them to Zr or Hf), ωB97M-V is off by a mean of 18 kJ/mol (4.8%), and passes the marks that were set beforehand.", "check_of_the_search": "Of 139 random reactions that were searched again, with 2.5 times the effort and other random starts, 0 of 263 species and 2 of 32 saddles came out over 4 kJ/mol lower. The largest fall in a barrier was 41 kJ/mol (13%). The reaction enthalpies moved by a mean of 0.1 kJ/mol (0.04%). That leaves out 1 whose repeat hadn't ended.", "products_less_reactants": {"enthalpy_at_298_K_kJ_per_mol": {"ωB97M-V": 333.6, "PBE0-D3(BJ)": 326.2, "r²SCAN-D4": 319.1, "ωB97M(2)": 345.2, "CCSD(T)": 339.9}, "agreement": "The 5 values agree on its sign. They span 26 kJ/mol, or 8% of ωB97M-V's.", "its_parts_kJ_per_mol": {"ωB97M-V electronic energy": 343.6, "spin–orbit shift": -0.6, "PBE0-D3(BJ) zero-point energy": -9.9, "heating to 298 K": 0.5}, "PBE0-D3(BJ)_entropy_at_298_K_J_per_mol_K": 188, "ωB97M-V_Gibbs_energy_at_1_bar_kJ_per_mol": {"298 K": 278, "500 K": 238, "700 K": 199}, "D3(BJ)_dispersion's_part_of_PBE0's_value_kJ_per_mol": 13.4}, "the_broken_bond_in_PBE0-D3(BJ)": {"ligand": "Ph", "distances_Å": {"Ta–C": 2.117}, "bond_order": 0.91, "relaxed_force_constant_N_per_m": 247, "ligand's_intrinsic_charge_e": -0.22, "ligand's_Bader_charge_e": -0.35, "electronic_energy_to_part_the_unrelaxed_fragments_kJ_per_mol": 394, "their_relaxation_afterwards_kJ_per_mol": {"the rest": -44, "the ligand": -14}}, "ceilings_on_the_rate": {"method": "A rough ceiling, as no path was searched: the equilibrium constant, times the rate at which the two products would rejoin if every collision of hard spheres 5 Å across did so, and at most kT/h. A barrier to rejoining, a change of spin or the need to line up makes the real rate lower, perhaps by powers of ten. It's the forward rate alone, in the high-pressure limit, so a small molecule at a reactor's pressure can be far slower, and a surface far faster. The rates aren't checked against measurements, and an error of 10 kJ/mol changes one 8-fold at 300 °C. The methods share their entropies, whose error can be tenfold too, and isn't in the spread.", "200 °C": {"log10_of_the_rate_per_s": {"ωB97M-V": -17.2, "PBE0-D3(BJ)": -16.4, "r²SCAN-D4": -15.6, "ωB97M(2)": -18.5, "CCSD(T)": -17.9}, "spread_across_methods_in_powers_of_ten": 2.9, "in_ωB97M-V": {"set_by": "the products' parting", "ΔH_kJ_per_mol": 332, "log10_of_the_prefactor_of_exp(−ΔH/RT)_per_s": 19.4}}, "300 °C": {"log10_of_the_rate_per_s": {"ωB97M-V": -10.7, "PBE0-D3(BJ)": -10.1, "r²SCAN-D4": -9.4, "ωB97M(2)": -11.8, "CCSD(T)": -11.3}, "spread_across_methods_in_powers_of_ten": 2.4, "in_ωB97M-V": {"set_by": "the products' parting", "ΔH_kJ_per_mol": 330, "log10_of_the_prefactor_of_exp(−ΔH/RT)_per_s": 19.4}}, "400 °C": {"log10_of_the_rate_per_s": {"ωB97M-V": -6.2, "PBE0-D3(BJ)": -5.7, "r²SCAN-D4": -5.1, "ωB97M(2)": -7.1, "CCSD(T)": -6.7}, "spread_across_methods_in_powers_of_ten": 2.0, "in_ωB97M-V": {"set_by": "the products' parting", "ΔH_kJ_per_mol": 329, "log10_of_the_prefactor_of_exp(−ΔH/RT)_per_s": 19.3}}}, "species": [{"species": "TaPhF4", "name": "tetrafluoro(phenyl)tantalum", "formula": "C6H5F4Ta", "spin": "singlet", "starts_relaxed": {"by the learned potential": 24, "by DFT, until clearly higher": 1}, "in_PBE0-D3(BJ)": {"bonds_to_the_centre": [{"ligand": "Ph", "count": 1, "distances_Å": {"Ta–C": 2.117}, "bond_order": 0.91, "relaxed_force_constant_N_per_m": 247, "ligand's_intrinsic_charge_e": -0.22}, {"ligand": "F", "count": 2, "distances_Å": {"Ta–F": 1.877}, "bond_order": 0.8, "relaxed_force_constant_N_per_m": 433, "ligand's_intrinsic_charge_e": -0.48}, {"ligand": "F", "count": 2, "distances_Å": {"Ta–F": 1.852}, "bond_order": 0.84, "relaxed_force_constant_N_per_m": 465, "ligand's_intrinsic_charge_e": -0.45}], "angles_degrees": {"C–Ta–F": [90, 115], "F–Ta–F": [90, 130, 180]}, "centre's_charge_e": {"intrinsic": 2.08, "Bader": 3.03}, "dipole_moment_D": 3.02, "highest_filled_level_eV": -7.92, "orbital_gap_eV": 5.63, "zero_point_energy_kJ_per_mol": 262.1, "entropy_at_298_K_J_per_mol_K": 441, "strongest_harmonic_infrared_bands_[cm⁻¹,km/mol]": [[264, 33], [647, 224], [693, 173], [713, 168], [1110, 71]], "atoms_Å": "Ta 0.000 0.000 0.000; C 0.377 -1.425 -2.707; C 0.329 -1.580 -4.082; C -0.167 -0.559 -4.880; C -0.617 0.619 -4.301; C -0.570 0.779 -2.927; C -0.072 -0.241 -2.102; H 0.765 -2.230 -2.096; H 0.680 -2.500 -4.532; H -0.204 -0.682 -5.955; H -1.004 1.417 -4.922; H -0.924 1.703 -2.488; F -0.732 1.720 -0.173; F -1.515 -0.553 0.910; F 0.731 -1.720 0.171; F 1.570 0.732 0.656"}}, {"species": "TaF4", "name": "tantalum tetrafluoride", "formula": "F4Ta", "spin": "doublet", "⟨S²⟩_in_ωB97M-V": 0.751, "starts_relaxed": {"by the learned potential": 16, "by DFT, until clearly higher": 5}, "in_PBE0-D3(BJ)": {"bonds_to_the_centre": [{"ligand": "F", "count": 4, "distances_Å": {"Ta–F": 1.857}, "bond_order": 0.85, "relaxed_force_constant_N_per_m": 473, "ligand's_intrinsic_charge_e": -0.47}], "angles_degrees": {"F–Ta–F": [97, 140]}, "centre's_charge_e": {"intrinsic": 1.87, "Bader": 2.7}, "centre's_intrinsic_spin_population": 0.96, "dipole_moment_D": 0.0, "highest_filled_level_eV": -6.6, "orbital_gap_eV": 3.92, "zero_point_energy_kJ_per_mol": 21.7, "entropy_at_298_K_J_per_mol_K": 340, "strongest_harmonic_infrared_bands_[cm⁻¹,km/mol]": [[161, 44], [672, 56], [682, 401]], "atoms_Å": "Ta 0.000 0.000 0.000; F 0.083 1.720 -0.693; F -1.391 0.309 1.191; F 1.829 -0.321 0.011; F -0.521 -1.708 -0.510"}}, {"species": "Ph", "name": "phenyl radical", "formula": "C6H5", "smiles": "[c]1ccccc1", "spin": "doublet", "⟨S²⟩_in_ωB97M-V": 0.759}], "run_times": ["search over shapes, conformers and spins, with the learned potential OrbMol-v2, 3 runs (5 to 16 atoms): 16 to 102 s each on 4 vCPUs (AMD EPYC).", "PBE0-D3(BJ) relaxations and vibrations, in the DFT code (16 atoms): 395 s on 8 vCPUs (AMD EPYC).", "single points in four functionals, with PBE0's charges and bond orders, in the DFT code (16 atoms): 236 s on 8 vCPUs (AMD EPYC).", "PBE0-D3(BJ) relaxations and vibrations, in the DFT code, 2 runs (5 to 11 atoms): 28 to 732 s each on 4 vCPUs (AMD EPYC).", "single points in four functionals, with PBE0's charges and bond orders, in the DFT code, 2 runs (5 to 11 atoms): 41 to 60 s each on 4 vCPUs (AMD EPYC).", "PBE0 single points without and with spin–orbit coupling, in the DFT code (16 atoms): 28 s on 8 vCPUs (Intel Xeon).", "CCSD(T) in a triple-zeta basis, and MP2 in a quadruple-zeta one, in the DFT code (16 atoms): 552 s on 32 vCPUs (AMD EPYC).", "PBE0 single points without and with spin–orbit coupling, in the DFT code, 2 runs (5 to 11 atoms): 17 to 18 s each on 4 vCPUs (AMD EPYC).", "CCSD(T) in a triple-zeta basis, and MP2 in a quadruple-zeta one, in the DFT code (5 atoms): 168 s on 8 vCPUs (AMD EPYC).", "CCSD(T) in a triple-zeta basis, and MP2 in a quadruple-zeta one, in the DFT code (11 atoms): 76 s on 16 vCPUs (AMD EPYC).", "PBE0-D3(BJ) single points of the two unrelaxed fragments, in the DFT code (5 atoms): 13 s on 8 vCPUs (AMD EPYC)."]}